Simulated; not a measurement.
{"formula": "BaMn2CmO5", "space_group": "P4/mmm", "property": "band gap", "method": {"name": "HSE06, without phonons or spin–orbit coupling", "program": "dft", "known_error": "In our tests HSE06 left no gap in two magnets that are measured to have one of about 1 eV or more."}, "notes": ["The calculation keeps the crystal's symmetry, so it could miss a gap that needs orbitals or charges to order, or atoms to pair.", "The remaining notes are on the crystal's structure and ground state.", "Nearly all the compounds of Cm from which the hull is built are copies of like elements' compounds, so a missing competing phase is likelier than usual.", "r²SCAN+U can choose the wrong magnetic order, or give one to a crystal that really has none."], "caution": "The crystal's structure or ground state is in some doubt; see the notes after the results.", "values": {"band_gap_eV": 0.0, "sizes_of_the_largest_moments_within_atomic_spheres_μB": {"Cm": 6.54, "Mn": 3.73}}, "structure": {"cell": {"a": 3.974, "c": 7.681}, "sites": [["Ba", "1a", 0, 0, 0], ["Mn", "2h", 0.5, 0.5, 0.263], ["Cm", "1b", 0, 0, 0.5], ["O", "1c", 0.5, 0.5, 0], ["O", "4i", 0, 0.5, 0.3071]], "relaxed_in": "r²SCAN+U (U = 1.7 eV on Mn)", "starting_structure": "a guess, made by putting other elements into another crystal's structure, with its cell estimated from like compounds, by learned potentials and a fit to DFT's volumes"}, "ground_state": {"method": "r²SCAN+U", "program": "dft", "energy_above_hull_meV_per_atom": 0, "band_gap_eV": 0.0, "band_gap_with_spin_orbit_eV": 0.0, "magnetic_order": "ferrimagnetic", "kind_of_order_is_decided_in_this_method": false}, "notes_on_the_results": {"notes": ["Neither spin has a gap at the Fermi level in HSE06.", "The remaining notes are on the crystal's structure and ground state.", "The magnetic order is undecided, since most of the net moment is that of Cm spins, alone or in chains or layers, on which the other spins' couplings largely cancel, and no order was obtained that differs only in that these alternate.", "In its magnetic order, a distortion shifts atoms by up to 0.01 Å, which is averaged out in the structure that is given.", "The crystal comes out as a metal with its U, which suits insulators: a U favours moments, and an order of charges or orbitals that would open a gap can be missed."]}, "run_times": {"this_property": ["HSE06 single point with band energies, 2 runs (9 atoms, 128 k-points, bands at 1 k-point, spin-polarised): 97 s to 4.7 min each on 16 vCPUs (Intel Xeon).", "PBEsol+U single point, 3 runs (9 atoms, 18 k-points, spin-polarised): 7 to 10 s each on 4 vCPUs (Intel Xeon), summing to 24 s.", "PBEsol+U search for the lowest filling of the orbitals (9 atoms, 18 k-points, spin-polarised, light settings): 7 s on 4 vCPUs (Intel Xeon).", "Together these used 1.7 vCPU-hours."]}}